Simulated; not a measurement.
{"formula": "Na4La2Br9", "space_group": "P-3c1", "property": "orbital make-up of the electronic states", "method": {"name": "r²SCAN+rVV10, with Löwdin's projections of the states", "program": "our DFT code", "known_error": "In our tests on 61 crystals, our DFT code and VASP agreed within 0.05 eV on a centre and 1 point on a share nine times in ten, but another choice of orbitals often changes a share by 10 to 60% of itself, and typically moves a centre by 0.1 eV, or by 0.3 for an early metal's d and 0.7 for a metal's p."}, "notes": ["Our DFT code projects the states on free atoms' orbitals, made orthogonal by Löwdin's method, and our own script averages over energy, so counts and shares are approximate.", "A shell's centre is the mean energy of the middle 80% of its filled states, over all its element's atoms, and its marks are the means around their 10% and 90% points. Its count includes its share of the bonds, so a formally empty shell has one too.", "Energies are from the valence-band top, and states are counted down to −12 eV, or −17 for La 5d and Br 4p. A shell may have gaps between its marks, so its centre is a mean and needn't be a level. Weight in a distant band can pull a mark far out, and the centre too.", "The shares of the highest filled and the lowest empty state are means over any states that are degenerate with them. Those within 0.3 eV can differ, since a flatter band nearby can outweigh that state.", "The rest of the states lies in shells that aren't named, such as most elements' outer s, or in no orbital, as between the atoms. Most metals' empty p shells aren't projected on, so their neighbours' counts and shares take in part of that weight.", "The d shell of La is wide enough to take in part of the neighbours' states, so its weight in the filled states can be too high.", "The f shell of La is empty in the free atom, so its count is mixed in from other states, and its weight in the filled states depends much on the projection.", "r²SCAN puts the empty f levels of La too low, so their share of the lowest empty states can be too high.", "These states are calculated without spin–orbit coupling, which would split Br 4p.", "The remaining notes are on the crystal's structure and ground state.", "r²SCAN+rVV10 can choose the wrong magnetic order, or give one to a crystal that really has none."], "caution": "The crystal's structure or ground state is in some doubt; see the notes after the results.", "structure": {"cell": {"a": 7.467, "c": 19.702}, "sites": [["Na", "4d", "1/3", "2/3", 0.0136], ["Na", "4d", "1/3", "2/3", 0.3246], ["La", "4c", 0, 0, 0.1564], ["Br", "6f", 0.3259, 0, 0.25], ["Br", "12g", 0.0218, 0.3578, 0.9162]], "relaxed_in": "r²SCAN+rVV10", "starting_structure": "a calculated one from the Alexandria database"}, "values": {"filled_shells": {"La 5d": {"electrons_per_atom": 1.7, "centre_eV": null, "lower_mark_eV": null, "upper_mark_eV": 0.0}, "La 4f": {"electrons_per_atom": 0.2, "centre_eV": -2.71, "lower_mark_eV": -4.8, "upper_mark_eV": 0.0}, "Br 4p": {"electrons_per_atom": 5.5, "centre_eV": -4.48, "lower_mark_eV": -5.4, "upper_mark_eV": -3.8}}, "shares_within_0.3_eV_of_the_valence_band_top_percent": {"La 5d": 69, "La 4f": 17, "Br 4p": 9, "the rest": 5}, "shares_within_0.3_eV_of_the_conduction_band_bottom_percent": {"La 4f": 76, "La 5d": 19, "Br 4p": 2, "the rest": 3}, "shares_of_the_highest_filled_state_percent": {"La 5d": 68, "La 4f": 18, "Br 4p": 9, "the rest": 6}, "shares_of_the_lowest_empty_state_percent": {"La 5d": 73, "La 4f": 16, "Br 4p": 6, "the rest": 6}, "other_spins_edge_below_the_valence_band_top_eV": 3.55, "other_spins_edge_above_the_conduction_band_bottom_eV": 0.04, "top_and_bottom_have_opposite_spins": true}, "ground_state": {"method": "r²SCAN+rVV10", "program": "our DFT code", "energy_above_hull_meV_per_atom": 59, "magnetic_order": "ferromagnetic", "kind_of_order_is_decided_in_this_method": false}, "notes_on_the_results": {"notes": ["Part of La 5d lies far down, among the s bands, which pull its lower mark down to −13.1 eV, and can pull its centre too, which comes out at −4.65 eV, so neither is given as a value.", "The remaining notes are on the crystal's structure and ground state.", "The magnetic order is undecided, since the lowest states are too close to rank with confidence.", "The gap depends on the order: in r²SCAN+rVV10 and on the same k-points, another state, with opposed spins and no net moment, has a gap that is 0.05 eV wider.", "Where a spin is spread over several atoms, as here, the gap in r²SCAN+rVV10 was typically about half of HSE06's in our tests."]}, "run_times": {"this_property": ["Our DFT code, r²SCAN+rVV10 single point with density of states (30 atoms, 48 k-points, 243-point k-mesh for the density of states, spin-polarised): 3.4 min on 16 vCPUs (Intel Xeon)."]}}